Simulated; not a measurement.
{"formula": "Ca5N2Se2", "space_group": "C2/m", "property": "effective masses", "method": {"name": "r²SCAN without spin–orbit coupling or phonons, as the bare bands' conductivity masses, averaged over each edge's carriers at 300 K", "program": "The DFT code and BoltzTraP2 26.3.1", "known_error": "In our tests against HSE06 with spin–orbit coupling, r²SCAN's mean masses were 8% off for the electrons of 12 semiconductors and 13% off for the holes of nine, which were mostly too light."}, "notes": ["A carrier's mass is the harmonic mean over directions.", "The distance to the next band is the least at one k-point, among the states within 0.1 eV of the edge.", "The remaining notes are on the crystal's structure and ground state.", "The gap in r²SCAN is typically 20 to 30% too narrow, by our tests."], "structure": {"cell": {"a": 13.306, "b": 4.734, "c": 7.576, "beta": 124.6}, "sites": [["Ca", "2a", 0, 0, 0], ["Ca", "4i", 0.1165, 0, 0.7258], ["Ca", "4i", 0.3483, 0, 0.6105], ["N", "4i", 0.115, 0, 0.4176], ["Se", "4i", 0.3763, 0, 0.0384]], "relaxed_in": "r²SCAN", "starting_structure": "a calculated one from the Alexandria database"}, "values": {"electron_mass_mₑ": 0.36, "electron_masses_by_direction_mₑ": {"at 10° from c": 0.26, "along b": 0.43, "at 10° from the normal to the bc plane": 0.5}, "electron_density_of_states_mass_mₑ": 0.36, "effective_density_of_conduction_states_at_300_K_per_cm3": 5.5e+18, "conduction_bottom_at": "Γ", "distance_to_the_next_conduction_band_eV": 1.03, "hole_mass_mₑ": 0.99, "hole_masses_by_direction_mₑ": {"at 11° from the normal to the bc plane": 0.47, "along b": 1.9, "at 11° from c": 2.5}, "hole_density_of_states_mass_mₑ": 1.5, "effective_density_of_valence_states_at_300_K_per_cm3": 4.6e+19, "valence_top_at": "Γ", "distance_to_the_next_valence_band_eV": 0.11}, "ground_state": {"method": "r²SCAN", "program": "dft", "energy_above_hull_meV_per_atom": 102, "magnetic_order": "none"}, "run_times": {"this_property": ["r²SCAN single point with band energies (9 atoms, 45 k-points, bands at 82 k-points): 23 s on 4 vCPUs (Intel Xeon).", "r²SCAN single point with band energies, 4 runs (9 atoms, 45 k-points): from 8 s (bands at 289 k-points) to 19 s (bands at 255 k-points) on 16 vCPUs (Intel Xeon), summing to 51 s.", "BoltzTraP2, band interpolation and Boltzmann transport (9 atoms, 5 bands, 598 irreducible k-points): 7 s on 4 vCPUs (AMD EPYC).", "Together these used 16 vCPU-minutes."]}}